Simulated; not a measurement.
{"formula": "W2MnRh9", "space_group": "P4/mmm", "property": "relaxed structure and formation energy", "method": {"name": "r²SCAN", "program": "dft", "known_error": "On magnetic metals in our tests, it missed measured formation enthalpies by 0.08 eV per atom and volumes by 2% on average. Its competing phases and elements may have used any of our builds. Put on one zero, their energies agreed within 0.13 meV per atom in nine of ten, but about one magnetic run in fifty ended in another state."}, "notes": ["A learned potential took the relaxation's first steps, and DFT finished it. No distortion of lower symmetry was looked for, except any that an order of spins or orbitals brings, so the crystal may be unstable against one.", "The values with spin–orbit coupling rest on a further run, with no atom moved and the spins started along c. All the others leave it out.", "The hull is built from a list of measured and predicted phases of these elements, in the same method. Most of those were relaxed by a learned potential and then loosely by DFT, which in a few left the potential's cell as it was.", "In our tests the cohesive energies of 22 transition metals missed by 0.4 eV per atom on average, and a compound carries its elements' errors in proportion.", "The states at the Fermi level are averaged over about 0.1 eV.", "A label such as Rh1 counts that element's sites, in the structure's order.", "The formation energy is relative to bcc W, antiferromagnetic δ-Mn (lower in r²SCAN than its usual form) and fcc Rh.", "Our list of phases has no other structure of this formula, so none was compared.", "r²SCAN can give a metal moments that are too large, or that the real one lacks, and can choose the wrong order."], "caution": "Some of these results are doubtful; see the notes after them.", "values": {"formation_energy_eV_per_atom": -0.278, "energy_above_hull_meV_per_atom": 2, "cohesive_energy_eV_per_atom": 5.96, "band_gap_eV": 0.0, "states_at_fermi_level_per_eV_per_atom": 0.55, "unenhanced_sommerfeld_coefficient_mJ_per_K2_per_mol_of_atoms": 1.3, "density_g_per_cm3": 13.31, "volume_Å3_per_atom": 14.02, "magnetic_order": "ferromagnetic", "kind_of_order_is_decided_in_this_method": false, "net_moment_μB_per_formula_unit": 3.86, "formation_energy_with_spin_orbit_eV_per_atom": -0.272, "band_gap_with_spin_orbit_eV": 0.0, "states_at_fermi_level_with_spin_orbit_per_eV_per_atom": 0.56, "dimensions_of_bonding": 3, "is_polar": false, "nearest_neighbours_Å": {"W–Rh": 2.62, "Rh–Rh": 2.68, "Mn–Rh": 2.71}, "neighbours": {"W": "12 Rh (4 at 2.62, 4 at 2.71 and 4 at 2.75 Å) [cuboctahedron]", "Mn": "12 Rh (4 at 2.71 and 8 at 2.74 Å) [cuboctahedron]", "Rh1": "4 Mn at 2.71 Å and 8 Rh at 2.74 Å [cuboctahedron]", "Rh2": "8 Rh (4 at 2.69 and 4 at 2.71 Å) and 4 W at 2.75 Å [cuboctahedron]", "Rh3": "8 Rh (4 at 2.68 and 4 at 2.69 Å) and 4 W at 2.71 Å [cuboctahedron]", "Rh4": "2 W at 2.62 Å, 8 Rh (2 at 2.68, 4 at 2.71 and 2 at 2.74 Å) and 2 Mn at 2.74 Å [cuboctahedron]"}, "shortest_distances_of_other_pairs_Å": {"W–Mn": 3.75, "W–W": 3.83, "Mn–Mn": 3.83}, "lowest_mixture_of_other_formulas": [{"formula": "WMnRh6", "space_group": "P4/mmm", "share_of_atoms": 0.667, "formation_energy_eV_per_atom": -0.281, "structure_is_from": "Alexandria"}, {"formula": "WRh3", "space_group": "P6_3/mmc", "share_of_atoms": 0.333, "formation_energy_eV_per_atom": -0.28, "structure_is_from": "the Materials Project"}], "energy_above_that_mixture_meV_per_atom": 2}, "structure": {"cell": {"a": 3.831, "c": 11.461}, "sites": [["W", "2g", 0, 0, 0.3273], ["Mn", "1a", 0, 0, 0], ["Rh", "1c", 0.5, 0.5, 0], ["Rh", "2e", 0, 0.5, 0.5], ["Rh", "2h", 0.5, 0.5, 0.3354], ["Rh", "4i", 0, 0.5, 0.1713]], "relaxed_in": "r²SCAN", "before_relaxation": {"source": "a calculated one from the Alexandria database", "space_group": "P4/mmm", "cell": {"a": 3.859, "c": 11.571}, "sites": [["W", "2g", 0, 0, 0.3274], ["Mn", "1a", 0, 0, 0], ["Rh", "1c", 0.5, 0.5, 0], ["Rh", "2e", 0, 0.5, 0.5], ["Rh", "2h", 0.5, 0.5, 0.3349], ["Rh", "4i", 0, 0.5, 0.17]]}}, "notes_on_the_results": {"notes": ["The magnetic order is undecided, since the lowest states are too close to rank with confidence."]}, "run_times": {"relaxation_and_ground_state": ["The learned potential PET-OMat, first guess at the structure, which DFT may not use (12 atoms): 7 s on 4 vCPUs (AMD EPYC).", "r²SCAN single point, 3 runs (12 atoms, spin-polarised): from 11 s (50 k-points) to 17 s (324 k-points, light settings) on 4 vCPUs (AMD EPYC), summing to 45 s.", "r²SCAN single point, 9 runs (spin-polarised): from 11 s (12 atoms, 486 k-points) to 41 s (48 atoms, 81 k-points, light settings) on 16 vCPUs (AMD EPYC), summing to 3.3 min.", "r²SCAN relaxation, 2 runs (12 atoms, spin-polarised): 18 s (256 k-points, 5 steps) and 20 s (486 k-points, 3 steps) on 16 vCPUs (AMD EPYC).", "r²SCAN single point with band energies (12 atoms, 648 k-points, bands at 126 k-points, spin-polarised): 23 s on 16 vCPUs (AMD EPYC).", "r²SCAN single point with density of states (12 atoms, 128 k-points, 1,024-point k-mesh for the density of states, spin-polarised): 11 s on 16 vCPUs (AMD EPYC).", "r²SCAN+SOC single point with density of states (12 atoms, 128 k-points, 1,024-point k-mesh for the density of states): 55 s on 16 vCPUs (AMD EPYC).", "Together these used 90 vCPU-minutes."]}}